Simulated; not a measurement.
{"formula": "SrIrGa2", "space_group": "R-3m", "property": "relaxed structure and formation energy", "method": {"name": "r²SCAN", "program": "dft", "known_error": "On alloys and other crystals with few anions or none in our tests, it missed measured formation enthalpies by 0.05 eV per atom and volumes by 1.5% on average. Its competing phases and elements may have used any of our builds. Put on one zero, their energies agreed within 0.13 meV per atom in nine of ten, but about one magnetic run in fifty ended in another state."}, "notes": ["A learned potential took the relaxation's first steps, and DFT finished it. No distortion of lower symmetry was looked for, except any that an order of spins or orbitals brings, so the crystal may be unstable against one.", "The values with spin–orbit coupling rest on a further run, with no atom moved. All the others leave it out.", "The hull is built from a list of measured and predicted phases of these elements, in the same method. Most of those were relaxed by a learned potential and then loosely by DFT, which in a few left the potential's cell as it was.", "In our tests the cohesive energies of 22 transition metals missed by 0.4 eV per atom on average, and a compound carries its elements' errors in proportion.", "The states at the Fermi level are averaged over about 0.1 eV.", "The formation energy is relative to fcc Sr (ferromagnetic in r²SCAN, unlike the real metal; the moments lower that metal by about 8 meV per Sr atom), fcc Ir and α-Ga."], "values": {"formation_energy_eV_per_atom": -0.616, "energy_above_hull_meV_per_atom": 31, "cohesive_energy_eV_per_atom": 4.27, "band_gap_eV": 0.0, "states_at_fermi_level_per_eV_per_atom": 0.37, "unenhanced_sommerfeld_coefficient_mJ_per_K2_per_mol_of_atoms": 0.86, "density_g_per_cm3": 7.97, "volume_Å3_per_atom": 21.83, "magnetic_order": "none", "formation_energy_with_spin_orbit_eV_per_atom": -0.611, "band_gap_with_spin_orbit_eV": 0.0, "states_at_fermi_level_with_spin_orbit_per_eV_per_atom": 0.35, "dimensions_of_bonding": 3, "is_polar": false, "nearest_neighbours_Å": {"Ir–Ga": 2.54, "Sr–Ga": 3.29}, "neighbours": {"Sr": "8 Ga (6 at 3.29 and 2 at 3.34 Å) and 6 Ir at 3.70 Å", "Ir": "6 Ga at 2.54 Å and 6 Sr at 3.70 Å [icosahedron]", "Ga": "3 Ir at 2.54 Å, 3 Ga at 2.73 Å and 4 Sr (3 at 3.29 and 1 at 3.34 Å)"}, "lowest_mixture_of_other_formulas": [{"formula": "SrIr2Ga2", "space_group": "Fddd", "share_of_atoms": 0.625, "formation_energy_eV_per_atom": -0.674, "structure_is_by_analogy": true}, {"formula": "SrGa2", "space_group": "P6/mmm", "share_of_atoms": 0.375, "formation_energy_eV_per_atom": -0.602, "structure_is_from": "the Materials Project"}], "energy_above_that_mixture_meV_per_atom": 31}, "structure": {"cell": {"a": 4.275, "c": 16.551}, "sites": [["Sr", "3a", 0, 0, 0], ["Ir", "3b", 0, 0, 0.5], ["Ga", "6c", 0, 0, 0.202]], "relaxed_in": "r²SCAN", "before_relaxation": {"source": "a calculated one from the Alexandria database", "space_group": "R-3m", "cell": {"a": 4.299, "c": 16.668}, "sites": [["Sr", "3a", 0, 0, 0], ["Ir", "3b", 0, 0, 0.5], ["Ga", "6c", 0, 0, 0.2047]]}}, "notes_on_the_results": {"notes": ["Another structure of this formula, one built by analogy with a form of SrIrIn₂, in space group Cmcm, lies 3 meV per atom below the crystal, which counts as a tie, and its volume is about 2% smaller.", "No lower state came from starting with parallel or opposed spins."]}, "run_times": {"relaxation_and_ground_state": ["The learned potential PET-MAD, first guess at the structure, which DFT may not use (4 atoms): 10 s on 4 vCPUs (AMD EPYC).", "r²SCAN single point, 6 runs: from 5 s (4 atoms, 108 k-points, spin-polarised) to 11 s (8 atoms, 256 k-points, spin-polarised, light settings) on 4 vCPUs (AMD EPYC), summing to 46 s.", "r²SCAN single point, 2 runs (8 atoms, spin-polarised, light settings): 8 s (224 k-points) and 8 s (256 k-points) on 16 vCPUs (AMD EPYC).", "r²SCAN relaxation (4 atoms, 500 k-points, 6 steps): 12 s on 4 vCPUs (AMD EPYC).", "r²SCAN relaxation (4 atoms, 2,560 k-points, 6 steps): 15 s on 16 vCPUs (AMD EPYC).", "r²SCAN single point with band energies (4 atoms, 675 k-points, bands at 264 k-points): 17 s on 4 vCPUs (AMD EPYC).", "r²SCAN single point with density of states (4 atoms, 1,568 k-points): 18 s on 4 vCPUs (AMD EPYC).", "r²SCAN+SOC single point with density of states (4 atoms, 1,568 k-points): 18 s on 16 vCPUs (AMD EPYC).", "Together these used 20 vCPU-minutes."]}}